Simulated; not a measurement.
{"formula": "Y8Ni2Ru", "space_group": "C2/m", "property": "magnetic ground state among collinear orders", "method": {"name": "r²SCAN", "program": "dft", "known_error": "On metals with no moment on V to Ni or in an f shell in our tests, it told rightly whether a magnet has a net moment or is an antiferromagnet in 4 of 7, gave moments to 7 of 18 that have no magnetic order, and made weak magnets' moments several times too large. Its competing phases and elements may have used any of our builds. Put on one zero, their energies agreed within 0.13 meV per atom in nine of ten, but about one magnetic run in fifty ended in another state."}, "notes": ["The moments are spins alone, and a site's is that within a sphere whose radius is about 0.4 of its atom's shortest bond.", "A label such as Y1 counts that element's sites, in the structure's order."], "caution": "Some of these results are doubtful; see the notes after them.", "structure": {"cell": {"a": 17.074, "b": 5.063, "c": 6.633, "beta": 106.21}, "sites": [["Y", "4i", 0.0909, 0, 0.4421], ["Y", "4i", 0.1703, 0, 0.9751], ["Y", "4i", 0.3002, 0, 0.6761], ["Y", "4i", 0.4624, 0, 0.2048], ["Ni", "4i", 0.3099, 0, 0.2852], ["Ru", "2a", 0, 0, 0]], "relaxed_in": "r²SCAN", "starting_structure": "a calculated one from the Alexandria database"}, "values": {"magnetic_order": "ferromagnetic", "kind_of_order_is_decided_in_this_method": true, "net_moment_μB_per_formula_unit": 0.51, "magnetisation_T": 0.022, "site_moments_μB": {"Y1": 0.09, "Y4": 0.04}, "spin_polarisation_at_fermi_level_percent": -7, "list_of_orders": [{"order": "parallel spins", "energy_meV_per_magnetic_atom": 0}, {"order": "no moments", "energy_meV_per_magnetic_atom": 10.4}]}, "ground_state": {"method": "r²SCAN", "program": "dft", "energy_above_hull_meV_per_atom": 59}, "notes_on_the_results": {"notes": ["By their coarse meshes of k-points, the list's energies can be several meV off.", "The polarisation is averaged over about 0.1 eV, and is negative since it favours the minority spin.", "DFT often gives a metal weak moments that the real one lacks, so this one's may not be real.", "This is the lowest state found from 11 collinear starts. The list's distances and energies, per magnetic atom, are from rougher runs with fewer k-points, on the structure relaxed from parallel spins. With the two compared states relaxed and with the full k-points, the best other state lies 9.1 meV per magnetic atom higher. The atoms that count as magnetic here are 1/4 of the Y."]}}